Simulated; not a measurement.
{"formula": "Cu3AsSeS3", "space_group": "Cm", "property": "Seebeck coefficient against doping and temperature", "of": {"carriers": "electrons"}, "method": {"name": "Boltzmann equation at a constant relaxation time, on HSE06's bands with spin–orbit coupling, as our own script fitted them to its levels and r²SCAN's", "program": "The DFT code and BoltzTraP2 26.3.1", "known_error": "In our tests on five undoped semimetals at 300 K, it had the wrong sign in two, and missed the measured coefficients by 8 to 79 μV/K, while it gave another, Fe₂VAl, a false gap of about 1 eV. In later tests with the DFT code on ScAs and WSi₂, whose bands overlap by over 1 eV, it had the right signs, and missed their small coefficients by up to 7 μV/K. Our only test on a doped crystal whose bands overlap by over 0.1 eV in r²SCAN was Cu₃SbSe₄, which is really a semiconductor, and there it missed measured coefficients by up to 370 μV/K."}, "notes": ["BoltzTraP2 interpolated the bands from 617 k-points that symmetry leaves distinct, and misses further points near the edges by about 6 meV.", "Each mass is that of one parabolic band with as many electrons and the same conductivity or Seebeck coefficient. Those are of the electrons alone, and count the undoped crystal's own among them.", "The values without an axis are for grains of all orientations side by side. In so low a symmetry the axes are the conductivity's principal ones, which are found anew at each doping and temperature.", "While one sign of carrier conducts, the coefficient depends on how the relaxation time changes with energy, and not on its length. The second set of values has scattering in proportion to the density of states, which in doped crystals missed measurements by more, nearly always falling short, and sometimes had the wrong sign.", "Doping only moves the Fermi level in the static crystal's bands, which is crude at 10²¹ per cm³. Phonon drag and polarons are left out, and whether the crystal can be so doped or so heated isn't calculated.", "The remaining notes are on the crystal's structure and ground state.", "r²SCAN puts Cu's and Ag's filled d levels too high, so such a compound's gap is typically 0.6 to 1.1 eV too narrow, and can close."], "caution": "Some of these results are doubtful; see the notes after them.", "values": {"net_doping_per_cm3": [1e+18, 1e+19, 1e+20, 1e+21], "seebeck_coefficient_microvolt_per_K": {"300 K": [-367, -183, -80, -27], "600 K": [-209, -292, -149, -58], "900 K": [8, -162, -202, -86]}, "seebeck_coefficient_with_scattering_by_density_of_states_microvolt_per_K": {"300 K": [-307, -124, -14, -1], "600 K": [-298, -203, -52, 0], "900 K": [-174, -198, -95, -6]}, "seebeck_coefficient_by_axis_microvolt_per_K": {"best conducting": {"300 K": [-366, -182, -76, -31], "600 K": [-324, -292, -146, -62], "900 K": [48, -239, -204, -90]}, "second": {"300 K": [-361, -178, -92, -33], "600 K": [-136, -309, -168, -66], "900 K": [-122, -144, -222, -95]}, "third": {"300 K": [-373, -191, -71, 2], "600 K": [-128, -272, -126, -17], "900 K": [120, -65, -164, -44]}}, "conductivity_over_relaxation_time_1e18_per_ohm_m_s": {"300 K": [0.074, 0.72, 5.9, 33], "600 K": [0.12, 0.63, 5.4, 32], "900 K": [0.74, 0.91, 4.7, 30]}, "conductivity_over_relaxation_time_by_axis_1e18_per_ohm_m_s": {"best conducting": {"300 K": [0.1, 1.0, 7.9, 46], "600 K": [0.15, 0.86, 7.1, 44], "900 K": [0.81, 1.1, 6.3, 41]}, "second": {"300 K": [0.062, 0.59, 5.5, 41], "600 K": [0.12, 0.55, 5.2, 39], "900 K": [0.79, 0.93, 4.9, 37]}, "third": {"300 K": [0.058, 0.57, 4.3, 12], "600 K": [0.1, 0.48, 3.7, 12], "900 K": [0.63, 0.69, 3.0, 12]}}, "undoped_seebeck_coefficient_microvolt_per_K": {"300 K": -18, "600 K": 4, "900 K": 33}, "undoped_seebeck_coefficient_with_scattering_by_density_of_states_microvolt_per_K": {"300 K": -284, "600 K": -244, "900 K": -167}, "undoped_seebeck_coefficient_by_axis_microvolt_per_K": {"best conducting": {"300 K": 274, "600 K": 108, "900 K": 73}, "second": {"300 K": -321, "600 K": -183, "900 K": -100}, "third": {"300 K": -70, "600 K": 96, "900 K": 143}}, "undoped_conductivity_over_relaxation_time_1e18_per_ohm_m_s": {"300 K": 0.00069, "600 K": 0.1, "900 K": 0.74}, "undoped_conductivity_over_relaxation_time_by_axis_1e18_per_ohm_m_s": {"best conducting": {"300 K": 0.0008, "600 K": 0.11, "900 K": 0.81}, "second": {"300 K": 0.00067, "600 K": 0.11, "900 K": 0.78}, "third": {"300 K": 0.00062, "600 K": 0.092, "900 K": 0.64}}, "undoped_carriers_of_each_sign_per_cm3": {"300 K": 5000000000000000.0, "600 K": 8.9e+17, "900 K": 7.6e+18}, "fermi_level_above_the_conduction_band_bottom_eV": {"300 K": [-0.04, 0.03, 0.16, 0.42], "600 K": [-0.13, -0.03, 0.13, 0.4], "900 K": [-0.14, -0.09, 0.08, 0.38]}, "conductivity_mass_in_electron_masses": {"300 K": [0.38, 0.39, 0.48, 0.85], "600 K": [0.44, 0.45, 0.53, 0.89], "900 K": [0.54, 0.55, 0.6, 0.95]}, "seebeck_mass_in_electron_masses": {"300 K": [0.37, 0.39, 0.6, 0.92], "600 K": [0.49, 0.51, 0.65, 0.98], "900 K": [0.63, 0.64, 0.73, 1.0]}, "highest_power_factor_over_relaxation_time_1e10_W_per_m_K2_s": {"300 K": 4.1, "600 K": 13, "900 K": 24}, "doping_at_that_power_factor_per_cm3": {"300 K": 2e+20, "600 K": 3e+20, "900 K": 4e+20}, "seebeck_coefficient_at_that_power_factor_microvolt_per_K": {"300 K": -59, "600 K": -102, "900 K": -125}, "with_a_coefficient_of_at_least_100_microvolt_per_K": {"highest_power_factor_over_relaxation_time_1e10_W_per_m_K2_s": {"300 K": 3.1}, "doping_at_that_power_factor_per_cm3": {"300 K": 5e+19}, "seebeck_coefficient_at_that_power_factor_microvolt_per_K": {"300 K": -100}}, "gap_of_these_bands_eV": 0.39}, "structure": {"cell": {"a": 7.575, "b": 7.509, "c": 6.509, "beta": 125.25}, "sites": [["Cu", "2a", 0, 0, 0], ["Cu", "4b", 0.0046, 0.2646, 0.5262], ["As", "2a", 0.4894, 0, 0.0105], ["Se", "2a", 0.8767, 0, 0.2711], ["S", "2a", 0.3696, 0, 0.26], ["S", "4b", 0.3698, 0.2468, 0.7586]], "relaxed_in": "r²SCAN", "starting_structure": "a calculated one from the Open Quantum Materials Database"}, "ground_state": {"method": "r²SCAN", "program": "dft", "energy_above_hull_meV_per_atom": 33, "magnetic_order": "none"}, "notes_on_the_results": {"notes": ["The bands are r²SCAN's, corrected by a fit to HSE06's own levels at 67 k-points. Near the edges the fit misses a point that is left out of it by about 21 meV, on average.", "The bands have a gap of 0.39 eV, against an overlap of 0.24 eV in r²SCAN with spin–orbit coupling.", "Within 0.3 eV of their bottom, the conduction bands have minima at the zone-boundary point k = (1, 0, −0.5) (one valley), at the zone-boundary point k = (0, 1, 0) (one valley, 0.13 eV higher) and at Γ (one valley, 0.20 eV higher). Here k is in the reciprocal axes of the conventional cell. Valleys with a barrier of under 15 meV between them count as one.", "If the real crystal has a gap, even HSE06 may leave it too narrow or closed, since the structure was relaxed without one, which can move the bonds that set it.", "The undoped crystal's own electrons and holes change the coefficient by 10 μV/K or more up to 10¹⁸ per cm³ at 600 K and up to 10¹⁹ at 900 K, and the second set's often at heavier doping and lower temperature too. Those values, of which some even have their sign reversed, hang on the gap, and on giving electrons and holes the same relaxation time.", "The undoped values hang on the gap, and the coefficient above all on the assumption that electrons and holes have the same relaxation time. At 600 and 900 K the two sets disagree even in its sign, so the bands alone don't settle it. At 300 K they hold only for a perfect crystal, since a real one's defects can outnumber so few carriers.", "The highest power factor is sought among the dopings of 10¹⁷ to 10²¹ per cm³ that give the coefficient the carriers' own sign, and leave the Fermi level within 0.5 eV of the gap. At 300 K its coefficient is under 100 μV/K in size, so the carriers' own conduction of heat would leave a poor thermoelectric."]}, "run_times": {"this_property": ["r²SCAN+SOC single point with band energies, 10 runs (8 atoms, 392 k-points): from 33 s (bands at 13 k-points) to 54 s (bands at 132 k-points) on 16 vCPUs (AMD EPYC), summing to 7.8 min.", "Gaussian-process model of a hybrid's correction to the bands, 5 runs: 4 to 6 s each on 4 vCPUs (Intel Xeon), summing to 24 s.", "HSE06+SOC single point with band energies, 4 runs (8 atoms, 32 k-points, light settings): from 92 s to 1.9 min (both of those: bands at 12 k-points) on 16 vCPUs (AMD EPYC), summing to 6.8 min.", "BoltzTraP2, band interpolation and Boltzmann transport (8 atoms, 10 bands, 617 irreducible k-points): 32 s on 4 vCPUs (Intel Xeon).", "BoltzTraP2, band interpolation and search for valleys (8 atoms, 10 bands, 617 irreducible k-points): 33 s on 4 vCPUs (Intel Xeon).", "Together these used 4.0 vCPU-hours."]}}